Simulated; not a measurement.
{"material": "amorphous SiO₂/largely crystalline HfO₂ with an oxide layer of 50% Dy and 50% P", "family": "dipole layers between amorphous silica and largely crystalline hafnia", "design": {"dopant": "Dy", "codopant": "P", "share": 50}, "added_cations_1e14_per_cm2": {"Dy": 3.63, "P": 3.63}, "method": "Learned potentials made this structure. NEP89 quenched the two films, and PET-MAD relaxed them, and then, with every mass set to 25 u, melted the middle of the stack at 5000 K, held it at 3200 K for 4.5 ps, cooled it to 1400 K in 9 ps and then to 100 K, and relaxed it. r²SCAN in our DFT code at 500 eV (PAW, Γ point, dipole correction) then relaxed it for up to 12 steps, towards 0.12 eV/Å. Atoms tagged 0 stayed where the potentials put them, and those tagged 2 moved as one body. The undoped stacks' and crystalline oxides' values were calculated beforehand in our DFT code, with the same PAW files. A threshold shift is the vacuum step of a blank, which is the same stack with a layer of HfO₂, less this stack's. The learned potential is poor for open 4f shells, so it melted Y in place of Dy, and only the DFT relaxation tells the two apart. There Dy is trivalent, with its 4f electrons held in the core, so their levels are left out of the gap. In trials with P alone, no chain of bonds joined the silica to the hafnia in 3 of 16 cells. The shift of such a cell is that of two separate faces with the oxide between them, and not of a bonded gate stack.", "check_against_measurements": "This method missed its check: for six elements, differences between mean shifts were 0.32 V off, where 0.25 was allowed and predicting no change gives 0.44. That supports a large change's direction, and not its size. The other quantities are unchecked. Measured with Dy alone, in other stacks: about −0.25 V from a 1 nm cap, of which an unknown share reached the interface (Van Elshocht et al., Journal of Vacuum Science and Technology B 27, 209, 2009). No measured shift was compared for P.", "limits": "There is no silicon channel, gate metal or fixed charge, and the layer was put at the interface by hand. The potentials have no explicit long-range electrostatics. PET-MAD's energies favour large dipoles more than r²SCAN's do, so it probably exaggerates differences between layers. The slab's free faces can set its gap. The melt's height is fixed by an assumed volume for each oxide, which the added thickness mostly repeats.", "note": "This is one small glass. Its step scatters from glass to glass by 0.6 to 1.2 V, depending on the layer, so only the mean of many is a prediction. A state's shares are as our DFT code divides it among the atoms, and another division would give other shares.", "caution": "Some of these results are doubtful; see the notes after them.", "zero_of_the_shifts": "The blank only adds HfO₂ to HfO₂, which should shift nothing, yet its vacuum step lies 0.26 ± 0.05 V from that of the stack with no layer, for an unknown cause. So the zero of these shifts is unsure by about that much, and those from the blank were mostly more negative than the measured ones. This layer's mean shift is negative from the blank and positive from the stack with no layer, so the calculation doesn't show which way it moves a threshold.", "threshold_shift_of_all_cells_V": {"mean": -0.204, "standard_error": 0.08, "cells": 128, "mean_from_the_stack_with_no_layer": 0.061}, "r2SCAN": {"vacuum_step_hafnia_less_silica_eV": -1.131, "slab_gap_eV": 4.141, "highest_filled_state_shares": {"O": 0.95, "Si": 0.0, "Hf": 0.02, "Dy": 0.0, "P": 0.03}, "lowest_empty_state_shares": {"O": 0.41, "Si": 0.0, "Hf": 0.59, "Dy": 0.0, "P": 0.0}, "threshold_shift_V": -0.559, "largest_force_left_eV_per_angstrom": 1.502, "dopants": {"Dy": {"effective_coordination_number": 4.96, "oxygen_bond_angstrom": 2.232, "share_of_its_oxygens_on_Si": 0.18, "share_of_its_oxygens_on_Hf": 0.47}, "P": {"effective_coordination_number": 3.84, "oxygen_bond_angstrom": 1.535, "share_of_its_oxygens_on_Si": 0.0, "share_of_its_oxygens_on_Hf": 0.47}}, "Si_O_Si_bridges": 48, "oxygens_on_one_Si": 1, "O_O_bonds": 0}, "structure_from_the_learned_potentials": {"cell_angstrom": [10.5, 10.5, 30.0], "elements": "O O O O O O O O O Si O O Si Si O Si Si Si O O O O O O O Si O O O O O Si O O O O O O O O O O Si Si Si O Si O O O Si O O O Si Si O O Si Si Si O Si O Si Si O O Si O Si Si O Hf O O O O O O O Hf Hf O O O Hf Hf O Hf O O O Hf Hf O Hf O O O Hf O O O O O O Hf O O O O Hf O O Hf O Hf Hf O O O O Hf O Hf O O O O O Hf O Hf Hf O Hf Hf O Hf O Hf O O O Dy O P O Dy O O O O P Dy O P O O O Dy O O O O P O", "tags": "100100010010101110101101110110001101111000110010000000101110111110110000222121121221112121122211111112121211212221111122122112111222221221222122111111111111111111111111", "positions_angstrom": [[2.37, 2.53, 10.345], [7.977, 2.748, 6.973], [0.426, 9.484, 7.555], [2.888, 9.393, 12.644], [2.584, 2.646, 5.845], [4.185, 0.449, 6.307], [9.515, 9.741, 5.369], [1.554, 5.7, 9.957], [2.039, 4.202, 7.872], [7.746, 1.691, 8.168], [0.251, 9.772, 12.335], [6.371, 1.012, 7.712], [2.616, 1.126, 9.562], [0.568, 9.525, 5.929], [5.61, 4.651, 12.915], [5.304, 5.046, 9.73], [1.399, 5.755, 11.568], [9.56, 9.828, 8.343], [6.343, 10.268, 10.528], [1.297, 8.131, 5.431], [8.545, 6.176, 10.213], [4.157, 0.677, 9.718], [8.597, 4.931, 5.732], [8.703, 8.299, 11.905], [7.519, 2.06, 9.739], [2.363, 2.784, 11.967], [0.085, 3.268, 6.344], [7.592, 6.23, 12.654], [5.707, 6.215, 10.778], [8.351, 9.051, 7.588], [9.152, 0.88, 8.173], [5.559, 10.349, 6.965], [3.831, 2.749, 12.652], [10.384, 6.206, 12.027], [2.138, 6.81, 7.607], [1.811, 10.496, 10.414], [9.704, 9.459, 9.884], [6.344, 2.092, 12.058], [1.682, 4.255, 12.187], [9.245, 4.48, 8.315], [2.243, 1.184, 7.998], [7.773, 6.522, 7.683], [8.848, 6.706, 11.709], [3.663, 8.05, 12.043], [9.147, 3.828, 6.807], [1.614, 5.299, 5.549], [5.234, 3.285, 12.087], [8.038, 7.598, 5.346], [1.598, 0.23, 5.596], [6.657, 4.666, 8.942], [1.607, 3.85, 6.353], [4.051, 5.562, 8.865], [10.165, 6.702, 6.712], [6.602, 9.758, 5.825], [7.136, 1.119, 11.015], [1.216, 6.734, 6.272], [1.702, 1.429, 12.617], [9.438, 9.213, 20.843], [4.989, 9.783, 9.759], [2.69, 1.112, 6.428], [5.984, 6.154, 12.376], [2.536, 6.862, 12.004], [9.396, 9.674, 11.456], [4.26, 8.595, 10.613], [1.707, 10.392, 12.044], [8.066, 5.465, 8.863], [4.91, 3.724, 10.557], [8.475, 0.49, 11.701], [8.619, 6.443, 6.31], [5.19, 9.317, 8.196], [2.451, 5.576, 8.62], [8.099, 9.102, 5.976], [5.534, 3.906, 22.837], [4.065, 7.407, 24.224], [2.769, 2.16, 24.599], [4.223, 5.647, 20.918], [5.211, 9.156, 24.65], [6.977, 5.732, 20.94], [10.189, 3.803, 19.154], [8.064, 3.908, 22.647], [4.583, 3.844, 19.23], [6.651, 5.656, 23.128], [1.4, 2.16, 23.124], [1.534, 0.259, 19.122], [7.236, 6.734, 15.716], [9.803, 7.583, 18.925], [1.402, 9.158, 23.122], [0.225, 5.642, 18.578], [10.462, 2.156, 24.651], [3.035, 0.479, 20.552], [9.106, 5.601, 17.424], [2.77, 9.161, 24.597], [2.768, 5.662, 24.598], [4.064, 0.406, 24.227], [8.534, 3.872, 20.497], [4.191, 2.112, 20.905], [3.019, 3.983, 20.541], [7.248, 2.72, 15.404], [1.691, 5.731, 20.913], [2.062, 2.451, 17.793], [5.597, 9.162, 19.216], [2.815, 7.408, 22.64], [4.115, 9.186, 20.648], [5.209, 5.656, 24.65], [5.691, 2.084, 17.288], [8.019, 5.659, 24.603], [6.967, 2.167, 21.035], [5.669, 2.159, 19.439], [0.284, 3.909, 22.838], [5.689, 5.429, 17.397], [0.286, 7.409, 22.837], [10.463, 9.158, 24.65], [9.315, 7.408, 24.23], [2.299, 4.761, 18.658], [1.649, 2.279, 20.772], [5.648, 5.534, 19.386], [9.433, 5.694, 20.439], [0.418, 9.13, 19.504], [4.063, 3.906, 24.228], [8.065, 0.408, 22.645], [1.654, 8.999, 21.03], [8.021, 2.16, 24.604], [8.066, 7.407, 22.645], [0.382, 1.955, 18.981], [5.166, 9.264, 17.215], [6.652, 2.158, 23.13], [4.282, 0.563, 18.923], [6.788, 0.386, 19.175], [6.879, 9.075, 20.999], [2.814, 0.408, 22.641], [5.536, 0.408, 22.837], [9.317, 0.407, 24.228], [0.286, 0.408, 22.833], [1.4, 5.66, 23.124], [3.1, 7.309, 20.524], [5.211, 2.157, 24.654], [6.652, 9.158, 23.127], [8.166, 0.336, 20.586], [5.538, 7.407, 22.836], [9.314, 3.907, 24.231], [8.02, 9.16, 24.602], [8.305, 7.405, 20.477], [2.812, 3.908, 22.643], [10.462, 5.658, 24.652], [0.9, 4.53, 16.808], [8.775, 7.669, 16.863], [2.2, 9.41, 16.748], [1.966, 7.925, 17.016], [3.039, 7.057, 16.418], [3.838, 0.478, 16.815], [4.95, 7.366, 12.913], [9.908, 1.747, 17.03], [9.598, 9.742, 16.25], [7.641, 0.6, 16.692], [2.246, 3.941, 17.241], [5.213, 7.235, 16.435], [9.434, 1.91, 20.475], [6.506, 1.592, 16.068], [7.174, 7.706, 18.762], [4.599, 7.278, 19.035], [3.397, 3.953, 16.322], [7.437, 4.631, 16.568], [1.924, 7.747, 18.67], [7.201, 3.826, 18.997], [9.375, 0.019, 18.597], [5.537, 0.769, 15.262], [9.167, 0.428, 17.049], [0.579, 7.391, 16.682]]}, "structure_after_r2SCAN": {"cell_angstrom": [10.5, 10.5, 30.0], "elements": "O O O O O O O O O Si O O Si Si O Si Si Si O O O O O O O Si O O O O O Si O O O O O O O O O O Si Si Si O Si O O O Si O O O Si Si O O Si Si Si O Si O Si Si O O Si O Si Si O Hf O O O O O O O Hf Hf O O O Hf Hf O Hf O O O Hf Hf O Hf O O O Hf O O O O O O Hf O O O O Hf O O Hf O Hf Hf O O O O Hf O Hf O O O O O Hf O Hf Hf O Hf Hf O Hf O Hf O O O Dy O P O Dy O O O O P Dy O P O O O Dy O O O O P O", "tags": "100100010010101110101101110110001101111000110010000000101110111110110000222121121221112121122211111112121211212221111122122112111222221221222122111111111111111111111111", "positions_angstrom": [[2.3, 2.487, 10.365], [7.977, 2.748, 6.973], [0.426, 9.484, 7.555], [2.727, 9.32, 12.564], [2.584, 2.646, 5.845], [4.185, 0.449, 6.307], [9.515, 9.741, 5.369], [1.508, 5.663, 9.925], [2.039, 4.202, 7.872], [7.746, 1.691, 8.168], [0.154, 9.758, 12.315], [6.371, 1.012, 7.712], [2.578, 1.112, 9.56], [0.568, 9.525, 5.929], [5.616, 4.493, 12.966], [5.311, 5.072, 9.791], [1.326, 5.699, 11.529], [9.56, 9.828, 8.343], [6.324, 10.192, 10.477], [1.297, 8.131, 5.431], [8.54, 6.196, 10.188], [4.11, 0.648, 9.758], [8.597, 4.931, 5.732], [8.62, 8.255, 11.892], [7.517, 2.035, 9.734], [2.284, 2.752, 11.981], [0.085, 3.268, 6.344], [7.642, 6.129, 12.664], [5.683, 6.121, 10.981], [8.351, 9.051, 7.588], [9.152, 0.88, 8.173], [5.559, 10.349, 6.965], [3.758, 2.74, 12.628], [10.35, 6.188, 12.003], [2.138, 6.81, 7.607], [1.718, 10.478, 10.354], [9.654, 9.432, 9.882], [6.227, 1.989, 11.939], [1.586, 4.21, 12.153], [9.245, 4.48, 8.315], [2.243, 1.184, 7.998], [7.773, 6.522, 7.683], [8.821, 6.666, 11.698], [3.538, 8.019, 11.933], [9.147, 3.828, 6.807], [1.614, 5.299, 5.549], [5.169, 3.204, 12.029], [8.038, 7.598, 5.346], [1.598, 0.23, 5.596], [6.657, 4.666, 8.942], [1.607, 3.85, 6.353], [4.051, 5.562, 8.865], [10.165, 6.702, 6.712], [6.602, 9.758, 5.825], [7.088, 1.056, 10.957], [1.216, 6.734, 6.272], [1.657, 1.359, 12.636], [8.292, 8.714, 19.673], [4.945, 9.757, 9.743], [2.69, 1.112, 6.428], [5.96, 6.127, 12.652], [2.454, 6.807, 11.953], [9.302, 9.63, 11.446], [4.171, 8.56, 10.534], [1.595, 10.356, 11.968], [8.066, 5.465, 8.863], [4.861, 3.71, 10.528], [8.402, 0.451, 11.696], [8.619, 6.443, 6.31], [5.19, 9.317, 8.196], [2.451, 5.576, 8.62], [8.099, 9.102, 5.976], [4.38, 3.424, 21.66], [2.911, 6.924, 23.047], [1.615, 1.677, 23.422], [3.057, 5.146, 19.731], [4.057, 8.674, 23.473], [5.793, 5.28, 19.747], [9.025, 3.293, 17.985], [6.91, 3.426, 21.47], [3.399, 3.334, 18.023], [5.497, 5.174, 21.951], [0.246, 1.677, 21.948], [0.365, -0.208, 17.974], [6.159, 6.275, 14.482], [8.696, 7.061, 17.799], [0.248, 8.676, 21.945], [-0.926, 5.132, 17.449], [9.308, 1.674, 23.474], [1.884, 0.003, 19.379], [7.954, 5.143, 16.284], [1.616, 8.679, 23.42], [1.614, 5.18, 23.421], [2.91, -0.076, 23.05], [7.372, 3.34, 19.322], [3.057, 1.621, 19.756], [1.843, 3.49, 19.364], [6.245, 2.151, 14.438], [0.524, 5.257, 19.724], [0.9, 1.987, 16.596], [4.45, 8.682, 18.042], [1.66, 6.926, 21.463], [2.968, 8.701, 19.474], [4.055, 5.173, 23.473], [4.534, 1.557, 16.152], [6.865, 5.177, 23.427], [5.838, 1.69, 19.867], [4.505, 1.666, 18.288], [-0.87, 3.427, 21.661], [4.615, 5.01, 16.207], [-0.869, 6.926, 21.66], [9.309, 8.676, 23.473], [8.161, 6.926, 23.053], [1.134, 4.285, 17.488], [0.514, 1.809, 19.615], [4.481, 5.004, 18.196], [8.254, 5.175, 19.279], [-0.709, 8.633, 18.348], [2.909, 3.423, 23.051], [6.911, -0.074, 21.468], [0.516, 8.518, 19.864], [6.867, 1.678, 23.428], [6.912, 6.925, 21.469], [-0.778, 1.461, 17.739], [3.99, 8.8, 16.039], [5.498, 1.676, 21.953], [3.114, 0.085, 17.745], [5.629, -0.096, 18.032], [5.725, 8.573, 19.822], [1.66, -0.074, 21.464], [4.382, -0.074, 21.661], [8.163, -0.076, 23.051], [-0.868, -0.074, 21.657], [0.246, 5.177, 21.947], [1.974, 6.826, 19.355], [4.057, 1.675, 23.477], [5.498, 8.675, 21.95], [7.02, -0.176, 19.422], [4.384, 6.925, 21.66], [8.16, 3.425, 23.054], [6.866, 8.678, 23.426], [7.151, 6.912, 19.293], [1.658, 3.426, 21.466], [9.308, 5.176, 23.475], [-0.263, 4.074, 15.636], [7.694, 7.216, 15.728], [1.062, 8.97, 15.61], [0.832, 7.485, 15.856], [1.897, 6.615, 15.25], [2.703, 0.022, 15.6], [4.73, 7.376, 12.888], [8.74, 1.221, 15.855], [8.46, 9.267, 14.967], [6.483, 0.007, 15.621], [1.082, 3.482, 16.063], [4.049, 6.806, 15.231], [8.289, 1.373, 19.238], [5.411, 1.04, 14.994], [6.091, 7.326, 17.534], [3.493, 6.789, 17.867], [2.24, 3.516, 15.155], [6.33, 4.129, 15.392], [0.812, 7.299, 17.502], [6.03, 3.329, 17.831], [8.239, -0.582, 17.367], [4.481, 0.266, 14.117], [8.027, -0.118, 15.854], [-0.558, 6.973, 15.524]]}, "notes_on_the_results": {"known_limit": "Where our DFT code holds a lanthanide's 4f shell in the core, it uses pslibrary's PAW files with an added f projector. That projector was set by agreement with VASP, so a repeat in VASP isn't wholly independent. "}, "run_times": ["melt and quench of 2 cells with the learned potential PET-MAD, 64 runs (168 atoms): 2,572 to 6,268 s each on 4 vCPUs (AMD EPYC, Intel Xeon).", "r²SCAN relaxation in our DFT code, 128 runs (168 atoms): 143 to 1,090 s each on 16 vCPUs (AMD EPYC, Intel Xeon).", "HSE06 single point in our DFT code, 4 runs (168 atoms): 658 to 1,428 s each on 16 vCPUs (AMD EPYC, Intel Xeon)."]}